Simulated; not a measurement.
{"formula": "Ba2Sc2O5", "space_group": "Ima2", "property": "lattice thermal conductivity", "of": {"temperature_K": 600}, "method": {"name": "the phonons' Boltzmann equation with three-phonon, four-phonon and isotope scattering, and wave-like tunnelling between branches, on forces from r²SCAN", "program": "The DFT code, phono3py 4.13 and FourPhonon 1.3, with our own scripts for the force constants", "known_error": "In our test of r²SCAN near 300 K on 7 crystals with such strongly damped phonons, it was typically a factor of 1.4 from the measured value, and mostly too low."}, "notes": ["The crystal is taken as perfectly ordered, and any mixing of its elements on one kind of site, as in a solid solution, would usually lower the conductivity, and greatly if their masses differ widely.", "The conductivity is a mean over directions, for the perfect lattice as it is at 0 K, whether or not that survives to this temperature.", "The force constants were fitted to the forces in 78 randomly displaced supercells, with Born charges found by perturbation theory with r²SCAN.", "The strongest bonds set the cubic forces' share, which says little of a loosely held atom.", "The carriers' medians are weighted by the heat that each mode carries, and that of the free path needn't be the product of the other two. These medians follow whichever modes still carry the heat, so more scattering can raise them.", "Branches are counted from the lowest at each wavevector.", "The phonons' mesh has 378 wavevectors, and a listed mode's share of the heat is that of all its equivalent wavevectors together. The modes nearest Γ also stand for the longer waves that the mesh misses, so their shares, and those of the lowest frequencies, depend on the mesh. The four-phonon rates are sampled at random, so the lifetime and share of a mode that is scattered mostly that way can be far off.", "Tunnelling between branches is in the conductivity, and is left out of the shares of the heat and of the medians.", "An element's sites are numbered in the order in which the structure lists them.", "Wavevectors q are in the reciprocal axes of the conventional cell. After ≡ comes the shortest equivalent one.", "The remaining notes are on the crystal's structure and ground state.", "The gap in r²SCAN is typically 20 to 30% too narrow, by our tests."], "caution": "Some of these results are doubtful; see the notes after them.", "values": {"conductivity_W_per_m_K": 1.8, "conductivity_by_axis_W_per_m_K": {"a": 1.6, "b": 1.7, "c": 2.2}, "isotopically_pure_conductivity_W_per_m_K": 1.8, "conductivity_in_100_nm_grains_W_per_m_K": 1.5, "conductivity_by_axis_within_one_100_nm_grain_W_per_m_K": {"a": 1.4, "b": 1.5, "c": 1.8}, "frequency_below_which_heat_is_carried_in_100_nm_grains_cm-1": {"50%": 55, "90%": 427}, "percent_of_heat_by_the_lowest_three_branches_in_100_nm_grains": 66, "lattice_thermal_diffusivity_mm2_per_s": 0.77, "isochoric_heat_capacity_MJ_per_m3_K": 2.41, "heat_carriers": {"median_free_path_nm": 19, "median_speed_km_per_s": 2.9, "median_lifetime_ps": 6.0, "percent_of_heat_capacity_that_carries_half_the_heat": 0.31}, "frequency_below_which_heat_is_carried_cm-1": {"50%": 46, "90%": 362}, "percent_of_heat_by_frequency_cm-1": {"0 to 50": 52, "50 to 100": 26, "100 to 150": 3, "150 to 200": 2, "200 to 250": 2, "250 to 300": 2, "300 to 350": 3, "350 to 400": 2, "400 to 450": 3, "450 to 500": 1, "over 500": 5}, "percent_of_heat_by_branch": {"1": 18, "2": 35, "3": 22, "4": 1, "5": 1, "6": 1, "7 to 54": 24}, "modes_that_carry_the_most_heat": [{"branch": 2, "at": "q = (1/3, 0, 0)", "equivalent_wavevectors": 2, "frequency_cm-1": 22, "speed_km_per_s": 3.1, "lifetime_ps": 53, "percent_of_heat": 5.5}, {"branch": 2, "at": "q = (0, 0, 1/9)", "equivalent_wavevectors": 2, "frequency_cm-1": 21, "speed_km_per_s": 3.2, "lifetime_ps": 51, "percent_of_heat": 5.0}, {"branch": 3, "at": "q = (0, 0, 1/9)", "equivalent_wavevectors": 2, "frequency_cm-1": 37, "speed_km_per_s": 5.7, "lifetime_ps": 14, "percent_of_heat": 4.2}, {"branch": 3, "at": "q = (0, 1/7, 0)", "equivalent_wavevectors": 2, "frequency_cm-1": 45, "speed_km_per_s": 5.2, "lifetime_ps": 10, "percent_of_heat": 3.6}, {"branch": 2, "at": "q = (1/3, 1/7, 1/9)", "equivalent_wavevectors": 8, "frequency_cm-1": 39, "speed_km_per_s": 3.0, "lifetime_ps": 11, "percent_of_heat": 3.3}, {"branch": 3, "at": "q = (0, 1/7, 1/9)", "equivalent_wavevectors": 4, "frequency_cm-1": 55, "speed_km_per_s": 4.9, "lifetime_ps": 6.8, "percent_of_heat": 3.2}, {"branch": 3, "at": "q = (1/3, 0, 1/9)", "equivalent_wavevectors": 4, "frequency_cm-1": 53, "speed_km_per_s": 5.0, "lifetime_ps": 6.0, "percent_of_heat": 2.7}, {"branch": 1, "at": "q = (0, 1/7, 1/9)", "equivalent_wavevectors": 4, "frequency_cm-1": 33, "speed_km_per_s": 3.1, "lifetime_ps": 14, "percent_of_heat": 2.6}], "heat_capacity_weighted_anharmonic_linewidth_percent_of_frequency": 7.8, "cubic_forces_at_classical_thermal_displacements_percent_of_harmonic": 23, "four_phonon_percent_of_heat_carrying_phonons_scattering": 16, "tunnelling_percent_of_conductivity": 32}, "structure": {"cell": {"a": 16.311, "b": 6.064, "c": 5.935}, "sites": [["Ba", "8c", 0.109, 0.0136, 0], ["Sc", "4a", 0, 0, 0.497], ["Sc", "4b", 0.25, 0.5676, 0.0267], ["O", "4b", 0.25, 0.6573, 0.3466], ["O", "8c", 0.0076, 0.7469, 0.2489], ["O", "8c", 0.1372, 0.0493, 0.4856]], "relaxed_in": "r²SCAN", "starting_structure": "a calculated one from the Alexandria database"}, "ground_state": {"method": "r²SCAN", "program": "dft", "energy_above_hull_meV_per_atom": 33, "magnetic_order": "none"}, "notes_on_the_results": {"notes": ["The conductivity would be 14% higher without four-phonon scattering, and unchanged in the relaxation-time approximation.", "Our own correction for the longest sound waves, which phono3py's mesh samples poorly, gives 13% of the conductivity.", "The grains' walls are taken to scatter every phonon. The conductivity in grains includes 0.60 W/(m K) of tunnelling, which was calculated again with the walls' scattering added to the modes' widths. The values by axis within one grain include tunnelling.", "Tunnelling isn't calculated again for the mean values without four-phonon scattering and with one isotope of each element, but is held at 0.60 W/(m K).", "By the fitted force constants, the lowest optical mode at Γ is 85 cm⁻¹, moving the atoms mostly along c, with 98% of its kinetic energy on Ba; and the lowest mode of the waves that double the cell, at the zone-boundary point q = (0, 0, 1) ≡ (1, 0, 0), is 49 cm⁻¹, moving the atoms mostly along c, with 81% of its kinetic energy on Ba and 11% on Sc (10% on Sc1). A mode can be low because its atoms are heavy, so these shares needn't show which atom is held most loosely.", "At 600 K its phonons are strongly damped. Heat then also shifts their frequencies, which is left out, and can change the value by a third or more.", "A separate calculation of its harmonic spectrum, by frozen waves, found no imaginary mode at its own wavevectors.", "The remaining notes are on the crystal's structure and ground state.", "Another structure of this formula, one from the Materials Project in space group Pbam, lies 15 meV per atom below the crystal."]}, "run_times": {"this_property": ["Drawing of randomly displaced supercells: 2 s on 4 vCPUs (Intel Xeon).", "r²SCAN single point, 52 runs: from 7 s (90 atoms, 2 k-points) to 20 s (90 atoms, 6 k-points) on 16 vCPUs (AMD EPYC), summing to 9.8 min.", "r²SCAN single point, 30 runs: from 14 s to 21 s (both of those: 54 atoms, 4 k-points) on 4 vCPUs (AMD EPYC), summing to 9.1 min.", "r²SCAN DFPT permittivity and Born charges with their ground state (18 atoms, 32 k-points, further k-points of its own for the field's response): 21 s on 16 vCPUs (AMD EPYC).", "phono3py and FourPhonon, phonon Boltzmann transport with three-phonon scattering and randomly sampled four-phonon processes, after a fit of force constants to given forces (18 atoms, 378 three-phonon q-points): 3.6 min on 16 vCPUs (AMD EPYC).", "Together these used 4.3 vCPU-hours."]}}